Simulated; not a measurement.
{"formula": "Ba3Ga2Al4", "space_group": "C2/m", "property": "relaxed structure and formation energy", "method": {"name": "r²SCAN", "program": "dft", "known_error": "On alloys and other crystals with few anions or none in our tests, it missed measured formation enthalpies by 0.05 eV per atom and volumes by 1.5% on average. Its competing phases and elements may have used any of our builds. Put on one zero, their energies agreed within 0.13 meV per atom in nine of ten, but about one magnetic run in fifty ended in another state."}, "notes": ["A learned potential took the relaxation's first steps, and DFT finished it. No distortion of lower symmetry was looked for, except any that an order of spins or orbitals brings, so the crystal may be unstable against one.", "The hull is built from a list of measured and predicted phases of these elements, in the same method. Most of those were relaxed by a learned potential and then loosely by DFT, which in a few left the potential's cell as it was.", "The states at the Fermi level are averaged over about 0.1 eV.", "A label such as Ba1 counts that element's sites, in the structure's order.", "The formation energy is relative to bcc Ba, α-Ga and fcc Al.", "Our list of phases has no other structure of this formula, so none was compared."], "values": {"formation_energy_eV_per_atom": -0.362, "energy_above_hull_meV_per_atom": 44, "cohesive_energy_eV_per_atom": 3.27, "band_gap_eV": 0.0, "states_at_fermi_level_per_eV_per_atom": 0.52, "unenhanced_sommerfeld_coefficient_mJ_per_K2_per_mol_of_atoms": 1.23, "density_g_per_cm3": 4.19, "volume_Å3_per_atom": 29.01, "magnetic_order": "none", "dimensions_of_bonding": 3, "is_polar": false, "nearest_neighbours_Å": {"Al–Al": 2.59, "Ga–Al": 2.61, "Ba–Ba": 3.45, "Ba–Al": 3.48}, "neighbours": {"Ba1": "8 Al (4 at 3.61, 2 at 3.73 and 2 at 3.98 Å), 4 Ga at 3.73 Å and 6 Ba (4 at 4.39 and 2 at 4.42 Å)", "Ba2": "5 Ba (1 at 3.45, 2 at 4.39 and 2 at 4.42 Å), 8 Al at 3.48 to 3.87 Å and 3 Ga (2 at 3.54 and 1 at 3.77 Å) [1 more Ga at 4.25 Å]", "Ga": "4 Al (1 at 2.61, 2 at 2.65 and 1 at 2.67 Å) and 5 Ba (2 at 3.54, 2 at 3.73 and 1 at 3.77 Å)", "Al1": "3 Ga (2 at 2.65 and 1 at 2.67 Å), 2 Al at 3.08 Å and 6 Ba at 3.56 to 3.98 Å", "Al2": "2 Al at 2.59 Å, 1 Ga at 2.61 Å and 6 Ba at 3.48 to 3.73 Å"}, "lowest_mixture_of_other_formulas": [{"formula": "Ba3Ga2Al3", "space_group": "P6_3/mmc", "share_of_atoms": 0.593, "formation_energy_eV_per_atom": -0.426, "structure_is_from": "the Materials Project"}, {"formula": "BaGaAl", "space_group": "P4/nmm", "share_of_atoms": 0.222, "formation_energy_eV_per_atom": -0.458, "structure_is_from": "Alexandria"}, {"formula": "BaAl4", "space_group": "I4/mmm", "share_of_atoms": 0.185, "formation_energy_eV_per_atom": -0.28, "structure_is_from": "the Materials Project"}], "energy_above_that_mixture_meV_per_atom": 44}, "structure": {"cell": {"a": 13.023, "b": 4.417, "c": 9.73, "beta": 111.11}, "sites": [["Ba", "2a", 0, 0, 0], ["Ba", "4i", 0.4033, 0, 0.3239], ["Ga", "4i", 0.3159, 0, 0.7045], ["Al", "4i", 0.164, 0, 0.4335], ["Al", "4i", 0.2689, 0, 0.9438]], "relaxed_in": "r²SCAN", "before_relaxation": {"source": "a calculated one from the Alexandria database", "space_group": "C2/m", "cell": {"a": 12.958, "b": 4.459, "c": 9.752, "beta": 110.85}, "sites": [["Ba", "2a", 0, 0, 0], ["Ba", "4i", 0.4018, 0, 0.3222], ["Ga", "4i", 0.3191, 0, 0.7044], ["Al", "4i", 0.1613, 0, 0.4335], ["Al", "4i", 0.2689, 0, 0.944]]}}, "notes_on_the_results": {"notes": ["No lower state came from starting with parallel or opposed spins."]}, "run_times": {"relaxation_and_ground_state": ["The learned potential PET-MAD, first guess at the structure, which DFT may not use (9 atoms): 9 s on 4 vCPUs (Intel Xeon).", "r²SCAN single point, 7 runs (9 atoms): from 7 s (120 k-points, light settings) to 24 s (120 k-points, spin-polarised, light settings) on 4 vCPUs (AMD EPYC), summing to 90 s.", "r²SCAN single point, 4 runs: from 9 s (9 atoms, 400 k-points) to 13 s (18 atoms, 60 k-points, spin-polarised, light settings) on 16 vCPUs (AMD EPYC), summing to 43 s.", "r²SCAN relaxation (9 atoms, 150 k-points, 5 steps): 11 s on 16 vCPUs (AMD EPYC).", "r²SCAN single point with band energies (9 atoms, 180 k-points, bands at 270 k-points): 12 s on 16 vCPUs (AMD EPYC).", "Together these used 24 vCPU-minutes."]}}